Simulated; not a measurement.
{"material": "amorphous Y₂O₃ on GaP", "family": "amorphous insulators on silicon, germanium and other cubic channels", "design": {"channel": "GaP", "host": "Y", "guest": null, "share": 0.2, "nitrogen": 0}, "what": "one periodic stack of amorphous Y₂O₃ and GaP(001), with two interfaces", "formula": "Ga48Y46O81P40", "method": "A stack is periodic, with two abrupt interfaces on GaP(001), and has no native oxide, interlayer, hydrogen or fixed charge. Both of the channel's faces end in Ga. The insulator has just enough extra anions to take the electrons of the faces' cut bonds. The insulator was melted and quenched between the faces by the learned potential PET-MAD, with every mass set to 25 u, under restraints that keep the channel whole, its back bonds free of anions, the anions apart and the film unpolarised. Then r²SCAN relaxed it for up to about eight steps at one k-point, with the channel's inner planes held, and lined up the two sides by the potentials at their atoms. The insulator's edges are medians over 6 cells of the glass alone, which PET-MAD quenched and r²SCAN relaxed. They are from PBE0 with 1/ε∞ of exact exchange, in one snapshot of PET-MAD's zero-point and 300 K vibrations. The channel's edges are HSE06's at r²SCAN's lattice, with the valence edge raised as spin–orbit coupling raises r²SCAN's. The code is our DFT code, but for the channel's lattice and spin–orbit shift and the glass's ε∞, which are VASP's.", "check_against_measurements": {"summary": "This method failed its check, against internal photoemission from one group on 12 channels and photoemission from seven groups on silicon. Between channels, a change in the insulator's conduction edge over the channel's valence edge was 0.68 eV off (root mean square), where 0.5 was allowed and predicting no change gives 0.70. A change of insulator was 0.69 eV off for electrons, against 0.64, and 0.87 for holes, against 0.92. Without silica, both were about twice as far off as predicting no change. Against internal photoemission, the conduction edges of insulators other than silica lay 0.5 eV too low on silicon, on average, and 0.5 eV too high on germanium. Barriers for holes were 0.7 eV too high on average, and Al₂O₃'s and HfO₂'s on silicon 0.9 to 2.3 eV too high. Nine of the alloy channels weren't compared, SiGe among them. The channel's gap, which the barrier for electrons subtracts, is unchecked, as are the density, the permittivity and the bonds.", "properties": {}}, "caveats": ["The potential feels no long-range field, and it sets where the ions near the interface end up, and so the interface's dipole. Melting eight pairs again in r²SCAN moved their mean barriers by up to 0.7 eV, and the standard errors leave that out.", "A stack has a gap if r²SCAN gives it over 0.3 eV at its one k-point. The others are averaged in, and the mean is unsound if they are the majority.", "By our own rule, a cell is partly crystallised if its cations' strongest Bragg peak is over half a perfect crystal's. Glassy ones have 0.15 to 0.4 of it, and some lie between.", "The hybrid's gaps of these glasses can miss those of real films by about 2 eV either way. Silica's is 9.9 eV against a measured 8.9 (Afanas'ev and Stesmans, 2000)."], "this_stack": {"electron_barrier_ev": 1.058, "hole_barrier_ev": 2.169, "r2scan_gap_at_one_k_point_ev": 2.077}, "mean_of_all_stacks": {"electron_barrier_ev": 0.975, "hole_barrier_ev": 2.251, "percent_with_a_gap": 100.0}, "partly_crystallised": false, "strongest_bragg_peak_of_the_cations": 0.309, "mean_atom_of_the_channel_faces": {"bonds_to_insulator_anions": 2.062, "bonds_to_insulator_cations": 0.0, "bonds_along_the_face": 0.0, "share_with_under_four_bonds": 0.062}, "largest_force_left_ev_angstrom": 0.186, "quench_ps": 13.8, "structure_from_learned_potential": {"lattice_angstrom": [[10.9, 0.0, 0.0], [0.0, 10.9, 0.0], [0.0, 0.0, 32.021]], "sites_fractional": [["Ga", 0.0216, 0.0009, 0.4275], ["Ga", 0.2377, 0.2192, 0.4291], ["Ga", 0.0038, 0.4896, 0.423], ["Ga", 0.2785, 0.78, 0.4359], ["Ga", 0.4862, 0.9985, 0.4163], ["Ga", 0.7965, 0.2724, 0.4336], ["Ga", 0.5296, 0.5241, 0.4185], ["Ga", 0.7268, 0.7697, 0.4356], ["P", 0.1354, 0.3684, 0.3835], ["P", 0.3667, 0.1289, 0.379], ["P", 0.1388, 0.8713, 0.3852], ["P", 0.3719, 0.6316, 0.3863], ["P", 0.6405, 0.3695, 0.3858], ["P", 0.882, 0.123, 0.3875], ["P", 0.6307, 0.8804, 0.3819], ["P", 0.8757, 0.6371, 0.3897], ["Ga", 0.0023, 0.2489, 0.3417], ["Ga", 0.2477, 0.9976, 0.3389], ["Ga", 0.0028, 0.7496, 0.3432], ["Ga", 0.252, 0.501, 0.3414], ["Ga", 0.5047, 0.2539, 0.3409], ["Ga", 0.7567, 0.006, 0.3412], ["Ga", 0.5008, 0.7511, 0.341], ["Ga", 0.7566, 0.5073, 0.3427], ["P", 0.125, 0.125, 0.2979], ["P", 0.375, 0.375, 0.2979], ["P", 0.125, 0.625, 0.2979], ["P", 0.375, 0.875, 0.2979], ["P", 0.625, 0.125, 0.2979], ["P", 0.875, 0.375, 0.2979], ["P", 0.625, 0.625, 0.2979], ["P", 0.875, 0.875, 0.2979], ["Ga", 0.0, 0.0, 0.2553], ["Ga", 0.25, 0.25, 0.2553], ["Ga", 0.0, 0.5, 0.2553], ["Ga", 0.25, 0.75, 0.2553], ["Ga", 0.5, 0.0, 0.2553], ["Ga", 0.75, 0.25, 0.2553], ["Ga", 0.5, 0.5, 0.2553], ["Ga", 0.75, 0.75, 0.2553], ["P", 0.125, 0.375, 0.2128], ["P", 0.375, 0.125, 0.2128], ["P", 0.125, 0.875, 0.2128], ["P", 0.375, 0.625, 0.2128], ["P", 0.625, 0.375, 0.2128], ["P", 0.875, 0.125, 0.2128], ["P", 0.625, 0.875, 0.2128], ["P", 0.875, 0.625, 0.2128], ["Ga", 0.0, 0.25, 0.1702], ["Ga", 0.25, 0.0, 0.1702], ["Ga", 0.0, 0.75, 0.1702], ["Ga", 0.25, 0.5, 0.1702], ["Ga", 0.5, 0.25, 0.1702], ["Ga", 0.75, 0.0, 0.1702], ["Ga", 0.5, 0.75, 0.1702], ["Ga", 0.75, 0.5, 0.1702], ["P", 0.125, 0.125, 0.1277], ["P", 0.375, 0.375, 0.1277], ["P", 0.125, 0.625, 0.1277], ["P", 0.375, 0.875, 0.1277], ["P", 0.625, 0.125, 0.1277], ["P", 0.875, 0.375, 0.1277], ["P", 0.625, 0.625, 0.1277], ["P", 0.875, 0.875, 0.1277], ["Ga", 0.0035, 0.9962, 0.0858], ["Ga", 0.253, 0.2485, 0.0874], ["Ga", 0.9979, 0.4985, 0.0863], ["Ga", 0.2561, 0.7459, 0.0853], ["Ga", 0.5083, 0.9996, 0.0814], ["Ga", 0.7478, 0.2507, 0.0846], ["Ga", 0.4969, 0.5069, 0.0839], ["Ga", 0.7458, 0.7555, 0.0828], ["P", 0.1273, 0.3732, 0.0465], ["P", 0.3772, 0.1326, 0.0436], ["P", 0.1351, 0.8731, 0.0443], ["P", 0.378, 0.635, 0.0378], ["P", 0.623, 0.3809, 0.0418], ["P", 0.8775, 0.1194, 0.0415], ["P", 0.6315, 0.8763, 0.0324], ["P", 0.8772, 0.6257, 0.0435], ["Ga", 0.0334, 0.2224, 0.0063], ["Ga", 0.2621, 0.9985, 0.0032], ["Ga", 0.019, 0.7387, 0.0046], ["Ga", 0.2444, 0.5017, 0.0034], ["Ga", 0.4638, 0.2858, 0.001], ["Ga", 0.8, 0.9665, 0.9932], ["Ga", 0.4932, 0.7592, 0.985], ["Ga", 0.7298, 0.5309, 0.0023], ["O", 0.5751, 0.1133, 0.7474], ["Y", 0.1871, 0.0235, 0.8478], ["Y", 0.973, 0.2605, 0.516], ["Y", 0.5975, 0.7387, 0.6431], ["Y", 0.3389, 0.458, 0.8412], ["O", 0.4553, 0.6089, 0.624], ["O", 0.218, 0.7645, 0.4919], ["O", 0.5096, 0.1124, 0.6463], ["O", 0.3236, 0.285, 0.4728], ["O", 0.2364, 0.8923, 0.5812], ["O", 0.2736, 0.1203, 0.6064], ["O", 0.3223, 0.3771, 0.6106], ["O", 0.3284, 0.1474, 0.7213], ["Y", 0.4482, 0.289, 0.7579], ["Y", 0.0099, 0.9891, 0.9265], ["O", 0.4137, 0.8563, 0.6525], ["Y", 0.5397, 0.9628, 0.5071], ["O", 0.0794, 0.0893, 0.796], ["Y", 0.6085, 0.5729, 0.911], ["Y", 0.5378, 0.0139, 0.8083], ["O", 0.718, 0.5523, 0.8524], ["Y", 0.1909, 0.2586, 0.9255], ["O", 0.8607, 0.0302, 0.6142], ["O", 0.9199, 0.5012, 0.6403], ["O", 0.0393, 0.8549, 0.6554], ["O", 0.5565, 0.0939, 0.4569], ["O", 0.3298, 0.3709, 0.9755], ["Y", 0.776, 0.0835, 0.865], ["O", 0.9964, 0.8479, 0.5594], ["O", 0.4512, 0.3808, 0.6939], ["Y", 0.9938, 0.6832, 0.6125], ["Y", 0.7757, 0.1726, 0.749], ["Y", 0.0121, 0.7184, 0.5006], ["O", 0.8285, 0.236, 0.815], ["O", 0.4758, 0.4774, 0.4708], ["Y", 0.5402, 0.2811, 0.4824], ["O", 0.9916, 0.9048, 0.4733], ["O", 0.67, 0.3487, 0.7534], ["O", 0.4829, 0.279, 0.5452], ["Y", 0.8145, 0.4679, 0.5819], ["Y", 0.1401, 0.4638, 0.7498], ["O", 0.1849, 0.8968, 0.9045], ["Y", 0.1258, 0.0963, 0.7295], ["O", 0.6502, 0.5444, 0.5516], ["O", 0.7131, 0.265, 0.8901], ["O", 0.8171, 0.0634, 0.9437], ["Y", 0.9822, 0.317, 0.6703], ["Y", 0.3258, 0.7131, 0.5786], ["Y", 0.6598, 0.7515, 0.746], ["O", 0.1616, 0.4377, 0.8962], ["O", 0.2398, 0.3472, 0.792], ["O", 0.3268, 0.13, 0.8985], ["O", 0.7855, 0.4749, 0.9492], ["Y", 0.8009, 0.8957, 0.564], ["O", 0.1399, 0.3669, 0.5252], ["O", 0.1373, 0.1054, 0.9762], ["O", 0.9183, 0.012, 0.731], ["Y", 0.262, 0.4802, 0.4875], ["Y", 0.1556, 0.722, 0.8729], ["O", 0.2916, 0.6447, 0.8322], ["O", 0.9866, 0.3045, 0.9574], ["Y", 0.6534, 0.3773, 0.8232], ["O", 0.3737, 0.5655, 0.5372], ["O", 0.0054, 0.287, 0.7405], ["O", 0.978, 0.6456, 0.8859], ["O", 0.0714, 0.1674, 0.881], ["Y", 0.6498, 0.4156, 0.6888], ["O", 0.4906, 0.7438, 0.9245], ["Y", 0.2798, 0.2373, 0.5498], ["Y", 0.2225, 0.8004, 0.6778], ["Y", 0.4788, 0.9981, 0.7035], ["Y", 0.7665, 0.2653, 0.953], ["O", 0.5126, 0.2166, 0.8238], ["O", 0.0049, 0.4815, 0.8011], ["O", 0.707, 0.8214, 0.493], ["O", 0.1118, 0.6079, 0.9768], ["O", 0.7879, 0.2388, 0.6792], ["O", 0.5787, 0.0239, 0.8795], ["Y", 0.7089, 0.1781, 0.6117], ["Y", 0.9975, 0.501, 0.932], ["O", 0.1927, 0.6526, 0.6288], ["Y", 0.0856, 0.0198, 0.6054], ["O", 0.4929, 0.8514, 0.7622], ["O", 0.3657, 0.0476, 0.5281], ["O", 0.132, 0.1089, 0.4551], ["O", 0.8644, 0.2795, 0.574], ["Y", 0.935, 0.9223, 0.7946], ["O", 0.7453, 0.2499, 0.487], ["O", 0.092, 0.1158, 0.5445], ["O", 0.8367, 0.7478, 0.7785], ["O", 0.9291, 0.3654, 0.4528], ["O", 0.3623, 0.9264, 0.8348], ["O", 0.9348, 0.9582, 0.865], ["O", 0.64, 0.6194, 0.6963], ["O", 0.3777, 0.9079, 0.9745], ["Y", 0.5087, 0.2201, 0.8947], ["O", 0.0978, 0.5738, 0.4609], ["O", 0.7888, 0.7758, 0.6186], ["O", 0.5679, 0.2275, 0.961], ["O", 0.4932, 0.427, 0.8868], ["O", 0.4094, 0.8816, 0.4524], ["O", 0.23, 0.9144, 0.7323], ["O", 0.4826, 0.4572, 0.7964], ["Y", 0.8577, 0.9278, 0.6717], ["O", 0.1754, 0.3896, 0.687], ["Y", 0.4964, 0.4424, 0.5831], ["Y", 0.3008, 0.7868, 0.7817], ["Y", 0.5551, 0.6483, 0.5089], ["Y", 0.4246, 0.9941, 0.5957], ["O", 0.0918, 0.1471, 0.6628], ["Y", 0.022, 0.2777, 0.8153], ["Y", 0.3156, 0.2341, 0.6587], ["O", 0.6553, 0.3776, 0.6202], ["O", 0.6103, 0.6239, 0.979], ["O", 0.633, 0.6345, 0.4445], ["O", 0.2473, 0.64, 0.7231], ["O", 0.946, 0.6007, 0.5523], ["O", 0.9276, 0.8572, 0.9742], ["Y", 0.4125, 0.924, 0.9056], ["Y", 0.3134, 0.5189, 0.664], ["O", 0.1165, 0.8289, 0.8172], ["Y", 0.8868, 0.6158, 0.8266], ["Y", 0.1863, 0.9643, 0.5116], ["O", 0.6655, 0.8789, 0.6931], ["O", 0.636, 0.0253, 0.5661], ["O", 0.4961, 0.8068, 0.5561], ["O", 0.741, 0.9989, 0.8035]]}, "structure_after_r2scan": {"lattice_angstrom": [[10.9, 0.0, 0.0], [0.0, 10.9, 0.0], [0.0, 0.0, 32.021]], "sites_fractional": [["Ga", 0.013, 0.9948, 0.4258], ["Ga", 0.229, 0.2123, 0.4292], ["Ga", 0.9966, 0.4859, 0.4221], ["Ga", 0.27, 0.777, 0.4361], ["Ga", 0.481, 0.9943, 0.4166], ["Ga", 0.7853, 0.2727, 0.4329], ["Ga", 0.5266, 0.5215, 0.4188], ["Ga", 0.7146, 0.7691, 0.4378], ["P", 0.1322, 0.3657, 0.3836], ["P", 0.3633, 0.1267, 0.3793], ["P", 0.1351, 0.8688, 0.3841], ["P", 0.3695, 0.6306, 0.3862], ["P", 0.6362, 0.3688, 0.3847], ["P", 0.8762, 0.1226, 0.3873], ["P", 0.6271, 0.879, 0.3822], ["P", 0.8712, 0.6341, 0.3888], ["Ga", 0.9995, 0.2466, 0.3419], ["Ga", 0.2462, 0.9958, 0.3388], ["Ga", 0.0, 0.7469, 0.343], ["Ga", 0.2505, 0.499, 0.3418], ["Ga", 0.5017, 0.2513, 0.341], ["Ga", 0.754, 0.0037, 0.3412], ["Ga", 0.499, 0.7499, 0.3413], ["Ga", 0.7539, 0.5052, 0.3424], ["P", 0.125, 0.125, 0.2979], ["P", 0.375, 0.375, 0.2979], ["P", 0.125, 0.625, 0.2979], ["P", 0.375, 0.875, 0.2979], ["P", 0.625, 0.125, 0.2979], ["P", 0.875, 0.375, 0.2979], ["P", 0.625, 0.625, 0.2979], ["P", 0.875, 0.875, 0.2979], ["Ga", 0.0, 0.0, 0.2553], ["Ga", 0.25, 0.25, 0.2553], ["Ga", 0.0, 0.5, 0.2553], ["Ga", 0.25, 0.75, 0.2553], ["Ga", 0.5, 0.0, 0.2553], ["Ga", 0.75, 0.25, 0.2553], ["Ga", 0.5, 0.5, 0.2553], ["Ga", 0.75, 0.75, 0.2553], ["P", 0.125, 0.375, 0.2128], ["P", 0.375, 0.125, 0.2128], ["P", 0.125, 0.875, 0.2128], ["P", 0.375, 0.625, 0.2128], ["P", 0.625, 0.375, 0.2128], ["P", 0.875, 0.125, 0.2128], ["P", 0.625, 0.875, 0.2128], ["P", 0.875, 0.625, 0.2128], ["Ga", 0.0, 0.25, 0.1702], ["Ga", 0.25, 0.0, 0.1702], ["Ga", 0.0, 0.75, 0.1702], ["Ga", 0.25, 0.5, 0.1702], ["Ga", 0.5, 0.25, 0.1702], ["Ga", 0.75, 0.0, 0.1702], ["Ga", 0.5, 0.75, 0.1702], ["Ga", 0.75, 0.5, 0.1702], ["P", 0.125, 0.125, 0.1277], ["P", 0.375, 0.375, 0.1277], ["P", 0.125, 0.625, 0.1277], ["P", 0.375, 0.875, 0.1277], ["P", 0.625, 0.125, 0.1277], ["P", 0.875, 0.375, 0.1277], ["P", 0.625, 0.625, 0.1277], ["P", 0.875, 0.875, 0.1277], ["Ga", 0.0011, 0.9975, 0.0856], ["Ga", 0.2503, 0.2502, 0.087], ["Ga", 0.9958, 0.4995, 0.086], ["Ga", 0.2541, 0.7475, 0.0849], ["Ga", 0.5055, 0.0007, 0.0813], ["Ga", 0.745, 0.2522, 0.084], ["Ga", 0.4948, 0.5084, 0.0837], ["Ga", 0.7433, 0.7561, 0.0825], ["P", 0.1214, 0.3719, 0.0456], ["P", 0.3722, 0.1325, 0.0428], ["P", 0.1301, 0.8728, 0.0438], ["P", 0.3727, 0.6332, 0.0368], ["P", 0.6167, 0.3814, 0.0408], ["P", 0.8718, 0.1175, 0.0412], ["P", 0.6238, 0.8749, 0.0323], ["P", 0.8719, 0.6239, 0.0428], ["Ga", 0.0255, 0.221, 0.0051], ["Ga", 0.2549, 0.9992, 0.0021], ["Ga", 0.0124, 0.7385, 0.0038], ["Ga", 0.2358, 0.5015, 0.002], ["Ga", 0.4547, 0.2878, 0.9998], ["Ga", 0.7918, 0.9652, 0.9929], ["Ga", 0.4829, 0.7569, 0.9833], ["Ga", 0.7217, 0.5322, 0.0005], ["O", 0.5523, 0.1075, 0.7465], ["Y", 0.1659, 0.0178, 0.8459], ["Y", 0.9534, 0.2672, 0.5168], ["Y", 0.5744, 0.7368, 0.6412], ["Y", 0.3197, 0.4533, 0.8397], ["O", 0.4304, 0.6075, 0.6228], ["O", 0.2048, 0.7643, 0.4916], ["O", 0.4835, 0.1105, 0.6462], ["O", 0.3111, 0.279, 0.4735], ["O", 0.2134, 0.8895, 0.5819], ["O", 0.2494, 0.1183, 0.6059], ["O", 0.3003, 0.3746, 0.6095], ["O", 0.3049, 0.1471, 0.7206], ["Y", 0.4276, 0.2842, 0.7571], ["Y", 0.9968, 0.9882, 0.9256], ["O", 0.3922, 0.8538, 0.6512], ["Y", 0.5168, 0.9588, 0.5077], ["O", 0.0586, 0.084, 0.7941], ["Y", 0.5907, 0.568, 0.9096], ["Y", 0.5176, 0.0087, 0.8075], ["O", 0.6989, 0.5471, 0.8512], ["Y", 0.1773, 0.2563, 0.9243], ["O", 0.8389, 0.0293, 0.6118], ["O", 0.898, 0.5015, 0.6399], ["O", 0.0147, 0.8532, 0.6534], ["O", 0.5446, 0.0909, 0.4581], ["O", 0.3197, 0.3702, 0.9739], ["Y", 0.7581, 0.0769, 0.8641], ["O", 0.9767, 0.8466, 0.5567], ["O", 0.4284, 0.3791, 0.6931], ["Y", 0.9706, 0.682, 0.6113], ["Y", 0.7526, 0.167, 0.7478], ["Y", 0.9961, 0.7124, 0.4994], ["O", 0.8084, 0.2275, 0.8134], ["O", 0.464, 0.4731, 0.4697], ["Y", 0.5273, 0.2776, 0.4834], ["O", 0.9741, 0.8948, 0.4699], ["O", 0.6479, 0.3428, 0.7523], ["O", 0.4666, 0.2748, 0.5459], ["Y", 0.7908, 0.4688, 0.5825], ["Y", 0.1181, 0.46, 0.7488], ["O", 0.1682, 0.8911, 0.9027], ["Y", 0.1035, 0.0931, 0.7278], ["O", 0.628, 0.5474, 0.553], ["O", 0.6982, 0.2594, 0.8885], ["O", 0.8045, 0.0607, 0.9427], ["Y", 0.959, 0.3143, 0.6696], ["Y", 0.3031, 0.7099, 0.5765], ["Y", 0.6406, 0.7509, 0.744], ["O", 0.1473, 0.4354, 0.8948], ["O", 0.2199, 0.344, 0.7906], ["O", 0.3117, 0.1253, 0.8981], ["O", 0.7746, 0.471, 0.9478], ["Y", 0.7799, 0.8938, 0.562], ["O", 0.1249, 0.3663, 0.5243], ["O", 0.128, 0.103, 0.9749], ["O", 0.8963, 0.0068, 0.7296], ["Y", 0.2495, 0.4746, 0.486], ["Y", 0.1379, 0.7171, 0.8702], ["O", 0.268, 0.6375, 0.8281], ["O", 0.9773, 0.3021, 0.9562], ["Y", 0.6332, 0.3717, 0.8225], ["O", 0.3572, 0.5617, 0.5357], ["O", 0.9854, 0.2826, 0.7393], ["O", 0.9621, 0.6401, 0.8842], ["O", 0.0579, 0.1652, 0.8794], ["Y", 0.627, 0.4135, 0.6884], ["O", 0.4698, 0.7359, 0.9228], ["Y", 0.2615, 0.2335, 0.549], ["Y", 0.1996, 0.7984, 0.6747], ["Y", 0.4508, 0.9938, 0.7032], ["Y", 0.7546, 0.2632, 0.9513], ["O", 0.4948, 0.2108, 0.8231], ["O", 0.9815, 0.4756, 0.7998], ["O", 0.6871, 0.8215, 0.4943], ["O", 0.1032, 0.6066, 0.9753], ["O", 0.7658, 0.233, 0.678], ["O", 0.5599, 0.0174, 0.8784], ["Y", 0.6855, 0.1775, 0.6105], ["Y", 0.9853, 0.4998, 0.9314], ["O", 0.1694, 0.6497, 0.6267], ["Y", 0.0617, 0.0192, 0.6044], ["O", 0.4723, 0.8468, 0.7608], ["O", 0.3416, 0.0424, 0.5276], ["O", 0.127, 0.0964, 0.4537], ["O", 0.8413, 0.281, 0.5739], ["Y", 0.9142, 0.9179, 0.793], ["O", 0.7324, 0.2547, 0.4864], ["O", 0.0681, 0.1167, 0.5433], ["O", 0.8161, 0.7428, 0.7775], ["O", 0.9206, 0.3621, 0.4515], ["O", 0.3414, 0.9214, 0.8328], ["O", 0.9207, 0.9566, 0.8639], ["O", 0.6186, 0.6175, 0.6945], ["O", 0.3697, 0.9082, 0.973], ["Y", 0.4931, 0.214, 0.8941], ["O", 0.0881, 0.5718, 0.4601], ["O", 0.7676, 0.7748, 0.6168], ["O", 0.557, 0.2291, 0.9595], ["O", 0.477, 0.4205, 0.8847], ["O", 0.4059, 0.8725, 0.4513], ["O", 0.2163, 0.9133, 0.7287], ["O", 0.4633, 0.4514, 0.7952], ["Y", 0.8338, 0.9283, 0.6696], ["O", 0.1514, 0.3869, 0.6856], ["Y", 0.4746, 0.4415, 0.5828], ["Y", 0.2796, 0.7824, 0.7787], ["Y", 0.5369, 0.6473, 0.5084], ["Y", 0.4011, 0.9917, 0.5957], ["O", 0.0657, 0.1439, 0.6616], ["Y", 0.0014, 0.2723, 0.8139], ["Y", 0.2942, 0.2328, 0.658], ["O", 0.633, 0.3768, 0.62], ["O", 0.609, 0.6317, 0.9761], ["O", 0.6312, 0.6274, 0.4464], ["O", 0.2219, 0.6388, 0.7209], ["O", 0.9234, 0.5974, 0.5509], ["O", 0.9192, 0.8566, 0.9737], ["Y", 0.392, 0.9186, 0.9039], ["Y", 0.2889, 0.5167, 0.6627], ["O", 0.0958, 0.8239, 0.8147], ["Y", 0.8667, 0.6119, 0.8257], ["Y", 0.1602, 0.9603, 0.5121], ["O", 0.6433, 0.8762, 0.6911], ["O", 0.6126, 0.0221, 0.5663], ["O", 0.4737, 0.8032, 0.5558], ["O", 0.7202, 0.9907, 0.8027]]}, "definitions": "The barrier for holes is the channel's valence edge less the insulator's, and that for electrons is the insulator's conduction edge less the channel's. By our own rule, the glass's valence edge passes over one filled level for every 20 anions, which in oxides usually puts it 0.2 to 0.7 eV under the highest, and with nitrogen can put it further. Its conduction edge passes over up to as many empty levels that are spread over fewer than ten atoms.", "run_times": ["r²SCAN and HSE06 on the channel's crystal in our DFT code (8 atoms): 15 s on 16 vCPUs (AMD EPYC).", "melt, quench and vibrations of the glass with PET-MAD, 6 runs (100 atoms): 794 to 1,457 s each on 4 vCPUs (AMD EPYC, Intel Xeon).", "r²SCAN relaxation of the glass in our DFT code, 6 runs (100 atoms): 71 to 793 s each on 16 vCPUs (AMD EPYC, Intel Xeon).", "levels of the glass in our DFT code, once with HSE06 and twice with dielectric-dependent PBE0, 6 runs (100 atoms): 268 to 374 s each on 16 vCPUs (AMD EPYC, Intel Xeon).", "melt and quench of the insulator on the channel with PET-MAD, 10 runs (215 atoms): 525 to 1,135 s each on 16 vCPUs (AMD EPYC, Intel Xeon).", "r²SCAN relaxation of the stack in our DFT code, 10 runs (215 atoms): 149 to 387 s each on 16 vCPUs (AMD EPYC, Intel Xeon)."]}